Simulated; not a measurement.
{"formula": "InAl2P3", "space_group": "Cc", "property": "point defect", "of": {"defect": "Co on In's site"}, "method": {"name": "HSE06 supercell at one k-point, with the atoms held where r²SCAN left them after a search in PBEsol, and corrected for its size", "program": "VASP 6.6.1, with our DFT code for the band gap and the permittivities, and pydefect 0.10.1 for the correction", "known_error": "Twelve levels of V to Ni in five semiconductors, none an oxide or halide, lay 0.2 eV too near the valence band on average and up to 0.75."}, "notes": ["Charges from +2 to −4 were calculated, in a supercell of 48 atoms whose images lie 10.5 Å apart. There, at one mean-value k-point, away from Γ, VASP relaxed 36 defect structures with PBEsol, and then, with r²SCAN, the best at each charge that the defect held. A relaxation stops, often at its first step in the second functional, once it is predicted to gain under 4 meV more in the first or 8 meV in the second, and that gain is counted. One that runs out of steps may have up to 50 meV left. The size correction (after Kumagai and Oba) uses a static permittivity of 10.4 to 10.5 by axis.", "VASP then ran HSE06 on five of the defect's structures and on the perfect cell, with the atoms held. Those are the states that were stable in r²SCAN or might become so, with any other spin that lay lowest in PBEsol but that neither of the two could hold, and the hybrid hasn't tested any other charge. The valence-band top is the perfect cell's highest level, moved by r²SCAN's step from its k-point to the true top, and the gap of 2.3 eV is HSE06's by our DFT code.", "Where Co has a partly filled d or f shell, its levels are less sure, since its structures and spins come from semilocal functionals, and a hybrid too can misplace such a shell.", "An electron that might trap itself beside it wasn't sought. Only the nearest neighbours are listed, so longer bonds may be left out.", "The remaining notes are on the crystal's structure and ground state.", "The gap in r²SCAN is typically 20 to 30% too narrow, by our tests."], "caution": "Some of these results are doubtful; see the notes after them.", "values": {"host_band_gap_eV": 2.32, "stable_charges": [0, -1], "transition_levels": [{"charges": "0/-1", "above_valence_band_eV": null, "below_conduction_band_eV": null}]}, "structure": {"cell": {"a": 6.87, "b": 11.917, "c": 6.865, "beta": 109.34}, "sites": [["In", "4a", 0, 0.0863, 0], ["Al", "4a", 0.0002, 0.4172, 1], ["Al", "4a", 0.0007, 0.2535, 0.5006], ["P", "4a", 0.1067, 0.4179, 0.3672], ["P", "4a", 0.1331, 0.2609, 0.869], ["P", "4a", 0.137, 0.093, 0.3906]], "relaxed_in": "r²SCAN", "starting_structure": "a calculated one from the Alexandria database"}, "ground_state": {"method": "r²SCAN", "program": "our DFT code", "energy_above_hull_meV_per_atom": 3, "magnetic_order": "none"}, "notes_on_the_results": {"notes": ["A carrier is widely spread in the hybrid. In so small a cell its exchange with itself and the size correction then make its level too deep, so that isn't settled. In our tests such acceptors came out 0.15 to 0.35 eV deeper than measured.", "As the Fermi level rises through the gap, the defect's charge goes from 0 to −1. (0/−1) isn't settled, and came out 0.42 eV above the valence-band top and 1.90 eV below the conduction-band bottom. No positive state was found to be stable in the gap (though the crossing (+1/0) lies only 0.06 eV inside the valence band).", "Counting from the valence-band top, the study from r²SCAN's energies, in the same gap, has (+1/0) at 0.31 eV; (0/−1) at 0.75 eV.", "At a charge of 0, with two unpaired electrons and 86% of the atoms' spin on one Co, it has 4 P at 2.28 to 2.34 Å, where In had 4 P at 2.55 Å. At a charge of −1, with three unpaired electrons and 94% of the atoms' spin on one Co, it has 4 P at 2.32 to 2.37 Å, where In had 4 P at 2.55 Å.", "At a charge of +1, HSE06 leaves a force of 0.8 eV/Å, net of any in the perfect cell, on an atom of a localised state that misses being stable by 0.06 eV, so that state might gain up to some tenths of an eV by relaxing. At a charge of 0 a carrier has a wide orbital, which in so small a cell gains up to 0.12 eV too much by exchange with itself, so it may be bound that much less."]}, "run_times": {"this_property": ["Our DFT code, r²SCAN single point (12 atoms, 36 k-points): 9 s on 4 vCPUs (Intel Xeon 6975P-C).", "Our DFT code, HSE06 single point (12 atoms, 36 k-points): 42 s on 16 vCPUs (AMD EPYC).", "Our DFT code, r²SCAN single point with band energies (12 atoms, 80 k-points, bands at 4 k-points): 13 s on 4 vCPUs (Intel Xeon Platinum 8375C).", "Our DFT code, r²SCAN DFPT Γ-point phonons, permittivity and Born charges with their ground state (12 atoms, 4×4×4 k-mesh, 6×6×6 k-mesh for the density and further k-points of its own for the field's response): 7 s on one H100 GPU.", "pydefect, finite-size charge corrections, 44 runs: 2 to 4 s each on 4 vCPUs, summing to 94 s.", "Its runs, timed or not, include those on the perfect crystal, and the semilocal search for the defect's structures."]}}